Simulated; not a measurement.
{"formula": "HgGaAlS4", "space_group": "I-4", "property": "Bader charges", "method": {"name": "r²SCAN, with Bader's analysis of the density", "program": "our DFT code", "known_error": "In our tests on over 100 crystals, our DFT code's and VASP's mean charges of an element differed by 0.01 e in the median, and by about 0.3 e at most, in perchlorates, where our DFT code's match a calculation with all the electrons."}, "notes": ["A Bader charge is not an oxidation state: in a salt it's usually smaller, and in an alloy it also counts how the atoms share the space.", "Our own script averages the atoms' charges, and gives any maximum of the density on a bond between two like atoms of a non-metal or metalloid to those atoms.", "The values leave out spin–orbit coupling.", "The remaining notes are on the crystal's structure and ground state.", "The gap in r²SCAN is typically 20 to 30% too narrow, by our tests."], "values": {"mean_charges_e": {"Hg": 0.61, "Ga": 1.33, "Al": 2.34, "S": -1.07}, "mean_basin_volumes_Å3": {"Hg": 24.1, "Ga": 12.5, "Al": 5.2, "S": 29.4}}, "structure": {"cell": {"a": 5.591, "c": 10.209}, "sites": [["Hg", "2a", 0, 0, 0], ["Ga", "2b", 0, 0, 0.5], ["Al", "2c", 0, 0.5, 0.25], ["S", "8g", 0.2237, 0.2333, 0.3629]], "relaxed_in": "r²SCAN", "starting_structure": "a calculated one from the Open Quantum Materials Database"}, "ground_state": {"method": "r²SCAN", "program": "our DFT code", "energy_above_hull_meV_per_atom": 1, "magnetic_order": "none"}, "run_times": {"this_property": ["Our DFT code, r²SCAN single point with Bader charges (7 atoms, 245 k-points): 16 s on 4 vCPUs (Intel Xeon)."]}}